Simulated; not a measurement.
{"formula": "In2Sn2Bi3", "space_group": "Cmmm", "property": "orbital make-up of the electronic states", "method": {"name": "r²SCAN+rVV10, with Löwdin's projections of the states", "program": "our DFT code", "known_error": "In our tests on 61 crystals, our DFT code and VASP agreed within 0.05 eV on a centre and 1 point on a share nine times in ten, but another choice of orbitals often changes a share by 10 to 60% of itself, and typically moves a centre by 0.1 eV, or by 0.3 for an early metal's d and 0.7 for a metal's p."}, "notes": ["Our DFT code projects the states on free atoms' orbitals, made orthogonal by Löwdin's method, and our own script averages over energy, so counts and shares are approximate.", "A shell's centre is the mean energy of the middle 80% of its filled states, over all its element's atoms, and its marks are the means around their 10% and 90% points. Its count includes its share of the bonds, so a formally empty shell has one too.", "Energies are from the Fermi level, and states are counted down to −17 eV. A shell may have gaps between its marks, so its centre is a mean and needn't be a level. Weight in a distant band can pull a mark far out, and the centre too.", "Densities of states are of both spins, and are converged to about 5%, except beside narrow peaks and in dips. Those at the Fermi level are averaged over about 0.1 eV, so beside a steep edge they take in its tail.", "The rest of the states lies in shells that aren't named, such as most elements' outer s, or in no orbital, as between the atoms.", "These states are calculated without spin–orbit coupling, which would split Bi 6p, In 5p and Sn 5p."], "structure": {"cell": {"a": 4.352, "b": 29.036, "c": 3.278}, "sites": [["In", "4i", 0, 0.3612, 0], ["Sn", "4j", 0, 0.0779, 0.5], ["Bi", "2c", 0.5, 0, 0.5], ["Bi", "4j", 0, 0.2103, 0.5]], "relaxed_in": "r²SCAN+rVV10", "starting_structure": "a calculated one from the Alexandria database"}, "values": {"filled_shells": {"In 5s": {"electrons_per_atom": 1.4, "centre_eV": -4.5, "lower_mark_eV": -8.2, "upper_mark_eV": -1.0}, "In 5p": {"electrons_per_atom": 1.7, "centre_eV": null, "lower_mark_eV": null, "upper_mark_eV": -0.6}, "Sn 5s": {"electrons_per_atom": 1.6, "centre_eV": -6.71, "lower_mark_eV": -9.4, "upper_mark_eV": -2.1}, "Sn 5p": {"electrons_per_atom": 2.4, "centre_eV": -2.97, "lower_mark_eV": -8.2, "upper_mark_eV": -0.5}, "Bi 6s": {"electrons_per_atom": 1.8, "centre_eV": -10.78, "lower_mark_eV": -12.5, "upper_mark_eV": -5.4}, "Bi 6p": {"electrons_per_atom": 3.1, "centre_eV": -2.71, "lower_mark_eV": -7.0, "upper_mark_eV": -0.6}}, "states_at_the_fermi_level_per_eV_per_atom": 0.59, "mean_states_per_eV_per_atom_in_ranges_from_the_fermi_level": {"−1.5 to 0 eV": 0.52, "−0.3 to 0 eV": 0.54, "0 to 0.3 eV": 0.51, "0 to 1.5 eV": 0.48}, "shares_at_the_fermi_level_percent": {"Bi 6p": 38, "Sn 5p": 25, "In 5p": 16, "In 5s": 10, "Sn 5s": 5, "Bi 6s": 4, "the rest": 3}, "states_at_the_fermi_level_per_eV_per_atom_of_its_element": {"In 5s": 0.19, "In 5p": 0.33, "Sn 5s": 0.096, "Sn 5p": 0.51, "Bi 6s": 0.05, "Bi 6p": 0.52}}, "ground_state": {"method": "r²SCAN+rVV10", "program": "our DFT code", "energy_above_hull_meV_per_atom": 100, "magnetic_order": "none"}, "notes_on_the_results": {"notes": ["Part of In 5p lies far down, among the s bands, which pull its lower mark down to −10.4 eV, and can pull its centre too, which comes out at −4.06 eV, so neither is given as a value.", "Within 1.5 eV of the Fermi level the density of states, per eV and atom and averaged over about 0.1 eV, is highest (0.59) at the Fermi level. Within 1.5 eV of the Fermi level it is lowest (0.41) at +0.45 eV."]}, "run_times": {"this_property": ["Our DFT code, r²SCAN+rVV10 single point with density of states (7 atoms, 704 k-points, 4,500-point k-mesh for the density of states): 57 s on 16 vCPUs (AMD EPYC)."]}}